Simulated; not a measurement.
{"formula": "Gd2ReB6", "space_group": "Pbam", "property": "Mössbauer parameters", "of": {"nucleus": "155Gd"}, "method": {"name": "r²SCAN", "program": "dft", "known_error": "In our tests its isomer shifts missed 17 measured ones by 0.02 mm/s on average, of a range of 0.7."}, "notes": ["The parameters are for atoms at rest. Velocities are for the γ ray of 86.5 keV. The coupling is eQVzz, for the ground level's tabulated quadrupole moment Q of +1270 mb (Stone, IAEA, INDC(NDS)-0833, 2021). A site's number counts its element's sites in the structure's order.", "The isomer shift is against a source in SmPd₃, from the density at the nucleus by a straight line that is fitted to the measured shifts of 17 sites. Thirteen of those sites are in closely related silicides, and none is in an oxide. In our tests on three metals, Vzz was 0.4 to 1.6 times the measured one.", "Spin–orbit coupling is left out, which can move the gradients at and beside Gd and Re. In our tests it moved some heavy elements' by next to nothing, and Bi's in Bi₂Se₃ by over half.", "The gradients are those of the magnetic state, whose order, uneven filling of the orbitals or slight distortion can give a site a gradient or an asymmetry that the structure's symmetry forbids.", "Where the asymmetry is near 1, the signs and Vzz's axis say little.", "The remaining notes are on the crystal's structure and ground state.", "r²SCAN can choose the wrong magnetic order in a metal."], "caution": "The crystal's structure or ground state is in some doubt; see the notes after the results.", "values": {"sites": {"Gd1": {"isomer_shift_mm_per_s": 0.28, "quadrupole_coupling_mm_per_s": 1.3, "Vzz_1e21_V_per_m2": 2.96, "asymmetry": 0.75, "Vzz_axis": "at 53° to its shortest bond (to B)"}, "Gd2": {"isomer_shift_mm_per_s": 0.54, "quadrupole_coupling_mm_per_s": -2.41, "Vzz_1e21_V_per_m2": -5.47, "asymmetry": 0.87, "Vzz_axis": "towards a neighbouring Re"}}, "mean_isomer_shift_mm_per_s": 0.41}, "structure": {"cell": {"a": 9.222, "b": 11.602, "c": 3.714}, "sites": [["Gd", "4g", 0.0574, 0.1301, 0], ["Gd", "4g", 0.1757, 0.414, 0], ["Re", "4g", 0.1384, 0.6792, 0], ["B", "4h", 0.0162, 0.2882, 0.5], ["B", "4h", 0.0536, 0.5677, 0.5], ["B", "4h", 0.1014, 0.9716, 0.5], ["B", "4h", 0.1311, 0.8134, 0.5], ["B", "4h", 0.2094, 0.2343, 0.5], ["B", "4h", 0.2476, 0.5822, 0.5]], "relaxed_in": "r²SCAN", "starting_structure": "a calculated one from the Open Quantum Materials Database"}, "ground_state": {"method": "r²SCAN", "program": "dft", "energy_above_hull_meV_per_atom": 0, "magnetic_order": "ferromagnetic", "kind_of_order_is_decided_in_this_method": false}, "notes_on_the_results": {"notes": ["At Gd1, a coarser mesh of k-points changes the quadrupole coupling by 0.10 mm/s.", "No hyperfine field is given, since in our tests at Eu and Gd its contact part was 3 to 8 times the whole measured field.", "The remaining notes are on the crystal's structure and ground state.", "The magnetic order is undecided, since the lowest states are too close to rank with confidence."]}, "run_times": {"this_property": ["r²SCAN single point with electric field gradients, 2 runs (36 atoms, spin-polarised): 84 s (144 k-points) and 2.0 min (240 k-points) on 16 vCPUs (AMD EPYC)."]}}